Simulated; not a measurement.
{"formula": "Gd3MoO7", "space_group": "P2_12_12_1", "property": "lattice thermal conductivity", "of": {"temperature_K": 600}, "method": {"name": "the phonons' Boltzmann equation with three-phonon, four-phonon and isotope scattering but none by spins, and wave-like tunnelling between branches, on forces from r²SCAN+U", "program": "The DFT code, phono3py 4.13 and FourPhonon 1.3, with our own scripts for the force constants", "known_error": "In our tests near 300 K, some in PBEsol, crystals that were too anharmonic for this method or had imaginary modes came out at 0.3 to 4 times the measured value."}, "notes": ["The crystal is taken as perfectly ordered, and any mixing of its elements on one kind of site, as in a solid solution, would usually lower the conductivity, and greatly if their masses differ widely.", "The forces are those of the antiferromagnetic state that was calculated, at 0 K. Heat that the spins carry is left out, and so is their scattering of phonons. That scattering would lower the lattice's part, above all where the spins are disordered. In our test at 300 K, MnF₂, MnO and MnTe, and NiO and Fe₂O₃ with a U, came out at 0.7 to 1.4 times their measured conductivities, but Cr₂O₃ at 3.4 times.", "An element's sites are numbered in the order in which the structure lists them.", "Wavevectors q are in the reciprocal axes of the conventional cell.", "The remaining notes are on the crystal's structure and ground state.", "The gap in r²SCAN+U may be too narrow, but a U on Mo or W can also open a gap in a crystal that is really a metal.", "r²SCAN+U can choose the wrong magnetic order, or give one to a crystal that really has none."], "caution": "Some of these results are doubtful; see the notes after them.", "structure": {"cell": {"a": 7.489, "b": 7.473, "c": 10.569}, "sites": [["Gd", "4a", 0.038, 0.0134, 0.2443], ["Gd", "4a", 0.1987, 0.2535, 0.5173], ["Gd", "4a", 0.217, 0.2444, 0.9673], ["Mo", "4a", 0.004, 0.5, 0.7495], ["O", "4a", 0.0006, 0.7674, 0.3826], ["O", "4a", 0.038, 0.7483, 0.116], ["O", "4a", 0.0892, 0.2539, 0.7432], ["O", "4a", 0.1244, 0.5535, 0.6023], ["O", "4a", 0.1799, 0.9626, 0.6246], ["O", "4a", 0.1977, 0.5323, 0.8724], ["O", "4a", 0.2169, 0.961, 0.8725]], "relaxed_in": "r²SCAN+U (U = 2.7 eV on Mo)", "starting_structure": "a calculated one from the Materials Project"}, "values": {"conductivity_W_per_m_K": null}, "ground_state": {"method": "r²SCAN+U", "program": "dft", "energy_above_hull_meV_per_atom": 0, "magnetic_order": "antiferromagnetic"}, "notes_on_the_results": {"notes": ["The conductivity isn't settled, since at 600 K the calculated widths of its phonons are on average 8.6% of their frequencies, and we trust this perturbation theory only up to 8%. The fitted force constants give no imaginary phonon.", "The solution itself came to 1.33 W/(m K), as a mean over directions. That and the figures below may be far off, and count as no values. In our tests, crystals that were too anharmonic mostly came out at 0.4 to 0.9 times their measured conductivities, but CuI at 4 times. The force constants were fitted to the forces in 70 randomly displaced supercells, with Born charges found by perturbation theory with PBEsol+U, on the crystal as relaxed in that, with a U of 4.38 eV on Mo.", "By direction, the solution came to 1.20 W/(m K) along a, 1.51 along b and 1.27 along c.", "The heat capacity is 2.90 MJ/(m³ K). In displacements as large as classical thermal motion's, the cubic forces are 21% of the harmonic ones. The strongest bonds set that figure, which says little of a loosely held atom. Over all the modes, most of which carry little heat, the phonons' widths are on average 8.6% of their frequencies. Four-phonon collisions make 19% of the scattering of those that carry the heat.", "Half of the heat is carried by phonons below 39 cm⁻¹, and nine tenths below 338, in a spectrum that reaches 834. Half is carried by free paths of over 9.2 nm, in modes that hold 0.22% of the heat capacity. Half is carried by phonons that are faster than 2.7 km/s, and half by those that live longer than 3.2 ps. These medians follow whichever modes still carry the heat, so more scattering can raise them.", "By frequency, in steps of 100 cm⁻¹ from zero, the shares of the heat are 73, 11, 4, 3, 2, 2 and 2%, with 3% above 700. By branch, counted from the lowest at each wavevector, the first 6 carry 25, 35, 3, 3, 1 and 1%, and the other 126 together 32%.", "These are the 8 modes with the largest shares of the heat on this mesh of 125 wavevectors, each with its number of equivalent wavevectors, its frequency, speed and lifetime, and their joint share: branch 1 at q = (1/5, 0, 0), ×2, 24 cm⁻¹, 2.7 km/s, 24 ps, 8.1%; branch 2 at q = (0, 0, 1/5), ×2, 23 cm⁻¹, 3.5 km/s, 20 ps, 7.3%; branch 1 at q = (0, 1/5, 0), ×2, 24 cm⁻¹, 2.7 km/s, 18 ps, 6.3%; branch 2 at q = (0, 1/5, 0), ×2, 31 cm⁻¹, 3.4 km/s, 10 ps, 5.8%; branch 2 at q = (1/5, 0, 1/5), ×4, 33 cm⁻¹, 2.8 km/s, 9.1 ps, 5.3%; branch 2 at q = (1/5, 1/5, 1/5), ×8, 40 cm⁻¹, 2.8 km/s, 4.8 ps, 4.8%; branch 1 at q = (1/5, 0, 1/5), ×4, 29 cm⁻¹, 2.5 km/s, 7.6 ps, 3.5%; branch 2 at q = (0, 1/5, 1/5), ×4, 31 cm⁻¹, 2.8 km/s, 5.5 ps, 3.1%. The modes nearest Γ also stand for the longer waves that the mesh misses, so their shares, and those of the lowest frequencies, depend on the mesh. The four-phonon rates are sampled at random, so the lifetime and share of a mode that is scattered mostly that way can be far off.", "It would be 11% higher without four-phonon scattering, the same with one isotope of each element, and the same by relaxation times. Tunnelling between modes gives 63% of it, or 0.83 W/(m K), which is left out of the shares of the heat above. Our own correction for the longest sound waves, which phono3py's mesh samples poorly, gives 8% of the conductivity. In grains of 100 nm, whose walls scatter every phonon, it is 1.24 W/(m K), or 93% as much. That includes 0.83 W/(m K) of tunnelling, which was calculated again with the walls' scattering added to the modes' widths. Of the heat in those grains, tunnelling aside, half is carried below 48 cm⁻¹ and nine tenths below 412, and the lowest three branches carry 57%. With tunnelling, the conductivity within such a grain is 1.11 W/(m K) along a, 1.42 along b and 1.19 along c. Tunnelling isn't calculated again for the mean values without four-phonon scattering and with one isotope of each element, but is held at 0.83 W/(m K).", "By the fitted force constants, the lowest optical mode at Γ is 53 cm⁻¹, with 64% of its kinetic energy on Gd (30% on Gd1 and 19% on Gd2) and 36% on O (20% on O6); and the lowest mode of the waves that double the cell, at q = (0, 0, 1/2), is 45 cm⁻¹, moving the atoms mostly along a, with 73% of its kinetic energy on Gd (29% on Gd1 and 23% on Gd3) and 19% on O. A mode can be low because its atoms are heavy, so these shares needn't show which atom is held most loosely.", "At 600 K its phonons are strongly damped. Heat then also shifts their frequencies, which is left out, and can change the value by a third or more.", "A separate calculation of its harmonic spectrum, by frozen waves, found no imaginary mode at its own wavevectors."]}, "run_times": {"this_property": ["Drawing of randomly displaced supercells: 14 s on 4 vCPUs (Intel Xeon).", "r²SCAN+U single point, 72 runs (spin-polarised): from 1.7 min (132 atoms, 4 k-points) to 15 min (220 atoms, 6 k-points) on 16 vCPUs (AMD EPYC), summing to 7.4 h.", "r²SCAN+U single point, 2 runs (220 atoms, 2×2×2 k-mesh, spin-polarised): 8.5 to 9.1 min each on 32 vCPUs (AMD EPYC).", "PBEsol+U single point, 3 runs (44 atoms, spin-polarised): from 32 s (3×3×3 k-mesh) to 1.9 min (72 k-points) on 16 vCPUs (AMD EPYC), summing to 3.1 min.", "PBEsol+U search for the lowest filling of the orbitals (44 atoms, 4 k-points, spin-polarised, light settings): 3.0 min on 16 vCPUs (AMD EPYC).", "PBEsol+U relaxation (44 atoms, 3×3×3 k-mesh, spin-polarised, 9 steps): 2.0 min on 16 vCPUs (AMD EPYC).", "PBEsol+U single point with band energies, 4 runs (44 atoms, 72 k-points, spin-polarised): from 92 s (bands at 10 k-points) to 3.6 min (bands at 57 k-points) on 16 vCPUs (AMD EPYC), summing to 9.9 min.", "PBEsol+U DFPT permittivity and Born charges with their ground state (44 atoms, 36 k-points, 96-point k-mesh for the field's response in a reduced basis, spin-polarised): 22 min on 32 vCPUs (AMD EPYC).", "phono3py and FourPhonon, phonon Boltzmann transport with three-phonon scattering and randomly sampled four-phonon processes, after a fit of force constants to given forces (44 atoms, 125 three-phonon q-points): 18 min on 16 vCPUs (AMD EPYC).", "Together these used 149 vCPU-hours."]}}